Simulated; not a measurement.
{"formula": "Hf7ZrO16", "space_group": "I-4m2", "property": "surface energy and band edges", "of": {"face": "(1 1 2)", "termination": "half a plane of O, with half a plane of Hf at 0.19 Å, half a plane of O at 0.38 Å and 4 O at 1.81 Å beneath it as cut"}, "method": {"name": "r²SCAN on a slab, with HSE06 for the band edges that are marked so", "program": "dft", "known_error": "In our tests on ten faces, ionisation energies were on average 0.4 eV off in HSE06 and 0.8 in r²SCAN, and up to 1.1 and 1.7 too low (MgO), and seven faces' affinities 0.3 and 0.4 eV off on average, and up to 0.9 and 1.2; the surface energy is untested."}, "notes": ["The band edges are the crystal's own, and leave out the face's states in the gap.", "The cut isn't flat, but goes round some atoms.", "The cut breaks 19.0 Hf–O (2.05 to 2.39 Å) and 2.7 Zr–O (2.07 Å) bonds per nm², for the two new faces together.", "The slab is bare and stoichiometric. A learned potential (PET-OMat) chose its cut and starting positions, from which r²SCAN relaxed it, with its middle held. A reconstruction may have been missed.", "The values leave out spin–orbit coupling.", "The remaining notes are on the crystal's structure and ground state.", "The gap in r²SCAN is typically 20 to 30% too narrow, by our tests."], "caution": "Some of these results are doubtful; see the notes after them.", "structure": {"cell": {"a": 7.16, "c": 10.412}, "sites": [["Hf", "2a", 0, 0, 0], ["Hf", "4f", 0, 0.5, 0.0005], ["Hf", "8h", 0.2501, 0.7501, 0.25], ["Zr", "2b", 0, 0, 0.5], ["O", "8i", 0.2484, 0, 0.152], ["O", "8i", 0.2504, 0, 0.9021], ["O", "8i", 0.2503, 0, 0.6521], ["O", "8i", 0.2515, 0, 0.4013]], "relaxed_in": "r²SCAN", "starting_structure": "an ordered model of a disordered alloy, made by putting other elements into a structure from the Materials Project or the Crystallography Open Database and relaxing it with the learned potential PET-OMat", "slab": {"atoms": 120, "thickness_A": 18.1, "surface_cell": {"a": 7.26, "b": 10.13, "gamma": 90.0}}}, "values": {"surface_energy_J_per_m2": 1.6, "ionisation_energy_eV": 6.8, "electron_affinity_eV": 1.7, "ionisation_energy_hse06_eV": 7.44, "electron_affinity_hse06_eV": 1.22, "gap_at_face_eV": 4.68, "filled_surface_states_above_valence_top_eV": 0.42, "tensile_surface_stress_averaged_over_directions_N_per_m": 1.7, "outer_atoms_move_out_from_slab_middle_A": {"O": -0.19}}, "ground_state": {"method": "r²SCAN", "program": "dft", "energy_above_hull_meV_per_atom": 45, "magnetic_order": "none"}, "notes_on_the_results": {"notes": ["The surface energy isn't converged with thickness: a thinner slab gives 1.74 J/m².", "The gap at the face isn't converged with thickness: a thinner slab's is at most 4.36 eV.", "The surface stress isn't converged with thickness: a thinner slab gives 2.8 N/m."]}, "run_times": {"this_property": ["The learned potential PET-OMat, first guess at the structure, which DFT may not use (24 atoms): 11 s on 4 vCPUs (AMD EPYC).", "The learned potential PET-OMat, screening and relaxations of candidate slabs, 3 runs (at most 128 atoms): from 1.7 min (1 face) to 6.8 min (13 faces) on 16 vCPUs, summing to 12 min.", "r²SCAN single point, 11 runs (cell with vacuum): from 12 s (48 atoms, 9 k-points) to 81 s (120 atoms, 6 k-points) on 16 vCPUs (AMD EPYC), summing to 5.6 min.", "r²SCAN single point, 7 runs: from 23 s to 46 s (both of those: 24 atoms, 45 k-points) on 4 vCPUs, summing to 4.0 min.", "r²SCAN relaxation in a fixed cell, 8 runs (cell with vacuum): from 20 s (48 atoms, 9 k-points, 5 steps) to 4.0 min (120 atoms, 6 k-points, 9 steps) on 16 vCPUs (AMD EPYC), summing to 9.0 min.", "r²SCAN single point with band energies, 4 runs (cell with vacuum): from 58 s (72 atoms, 9 k-points, bands at 16 k-points) to 3.1 min (120 atoms, 6 k-points, bands at 14 k-points) on 16 vCPUs, summing to 6.4 min.", "r²SCAN single point with band energies (24 atoms, 3×3×3 k-mesh, bands at 1 k-point): 11 s on 4 vCPUs (AMD EPYC).", "HSE06 single point with band energies (24 atoms, 3×3×3 k-mesh, bands at 4 k-points): 61 s on 16 vCPUs (Intel Xeon).", "HSE06 single point, 3 runs (48 atoms, 4 k-points, cell with vacuum): 7.9 to 9.0 min each on 16 vCPUs (AMD EPYC), summing to 25 min.", "HSE06 single point (72 atoms, 4 k-points, cell with vacuum): 31 min on 32 vCPUs (AMD EPYC).", "Together these used 32 vCPU-hours.", "These runs were for 4 cuts of its faces together."]}}